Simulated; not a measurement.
{"formula": "Sc3ZnGa2", "space_group": "P-3m1", "property": "Bader charges", "method": {"name": "r²SCAN, with Bader's analysis of the density", "program": "our DFT code", "known_error": "In our tests on over 100 crystals, our DFT code's and VASP's mean charges of an element differed by 0.01 e in the median, and by about 0.3 e at most, in perchlorates, where our DFT code's match a calculation with all the electrons."}, "notes": ["Sites are numbered by element in the order of the structure's list, and are given only where an element's atoms differ by 0.05 e or more.", "A Bader charge is not an oxidation state: in a salt it's usually smaller, and in an alloy it also counts how the atoms share the space.", "Our own script averages the atoms' charges, and gives any maximum of the density on a bond between two like atoms of a non-metal or metalloid to those atoms.", "Electrons between the atoms, as in an electride, count as an atom's unless the density has a maximum there."], "structure": {"cell": {"a": 4.714, "c": 11.551}, "sites": [["Sc", "2c", 0, 0, 0.2504], ["Sc", "2d", "1/3", "2/3", 0.0824], ["Sc", "2d", "1/3", "2/3", 0.5819], ["Zn", "2d", "1/3", "2/3", 0.3321], ["Ga", "1a", 0, 0, 0], ["Ga", "1b", 0, 0, 0.5], ["Ga", "2d", "1/3", "2/3", 0.8274]], "relaxed_in": "r²SCAN", "starting_structure": "a calculated one from the Alexandria database"}, "values": {"mean_charges_e": {"Sc": 1.4, "Zn": -1.14, "Ga": -1.52}, "charges_of_unlike_sites_e": {"Ga1": -1.47, "Ga2": -1.64, "Ga3": -1.49}, "mean_basin_volumes_Å3": {"Sc": 12.2, "Zn": 22.6, "Ga": 25.9}}, "ground_state": {"method": "r²SCAN", "program": "our DFT code", "energy_above_hull_meV_per_atom": 22, "magnetic_order": "none"}, "run_times": {"this_property": ["Our DFT code, r²SCAN single point with Bader charges (12 atoms, 540 k-points): 40 s on 4 vCPUs (AMD EPYC)."]}}